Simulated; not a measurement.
{"formula": "Fe3Pd3Pt2", "space_group": "Cmmm", "property": "plasma frequency and Fermi velocity", "method": {"name": "r²SCAN", "program": "The DFT code and BoltzTraP2 26.3.1", "known_error": "In our tests on 28 metals, its plasma frequencies missed the measured ones by 13% in the median and were mostly too high, most of all in the magnets Fe and FeSn, at 1.7 and 2.6 times the measured."}, "notes": ["BoltzTraP2 interpolated the bands from 722 irreducible k-points. The sums over the Fermi surface are at 300 K, without spin–orbit coupling. The plasma frequency is Drude's, unscreened. All electrons are taken to have one mean free path λ, which isn't calculated. Correlations that make electrons heavier are left out.", "These are the figures of the magnetic order that is given, and can change much with that order.", "The remaining notes are on the crystal's structure and ground state.", "r²SCAN puts the magnetic metals Cr, Fe and Co too low in energy beside many of their compounds, so one that has been made can seem unstable, most of all where that element is among its competing phases.", "r²SCAN can give a metal moments that are too large, or that the real one lacks, and can choose the wrong order."], "values": {"plasma_frequency_eV": 5.75, "rms_fermi_velocity_1e5_m_per_s": 5.94, "resistivity_times_mean_free_path_1e-16_ohm_m2": 11.3, "lowest_plasma_frequency_eV": 5.64, "highest_plasma_frequency_eV": 5.9, "resistivity_times_mean_free_path_along_best_axis_1e-16_ohm_m2": 9.98, "resistivity_times_mean_free_path_along_worst_axis_1e-16_ohm_m2": 12.2, "spin_polarisation_of_current_percent": 58}, "structure": {"cell": {"a": 7.557, "b": 7.881, "c": 3.808}, "sites": [["Fe", "2a", 0, 0, 0], ["Fe", "4j", 0, 0.2534, 0.5], ["Pd", "2b", 0.5, 0, 0], ["Pd", "4h", 0.2373, 0, 0.5], ["Pt", "4e", 0.25, 0.25, 0]], "relaxed_in": "r²SCAN", "starting_structure": "a calculated one from the Open Quantum Materials Database"}, "ground_state": {"method": "r²SCAN", "program": "dft", "energy_above_hull_meV_per_atom": 25, "magnetic_order": "ferromagnetic"}, "notes_on_the_results": {"notes": ["The plasma frequency is 5.90 eV along c, 5.71 along b and 5.64 along a, with a root mean square of 5.75.", "The resistivity times λ is 9.98 × 10⁻¹⁶ Ω m² along c, 12.0 along b and 12.2 along a, with a harmonic mean of 11.3.", "The mean plasma frequency is 5.11 eV for the majority spin and 2.64 eV for the minority spin, which add in squares. In these sums the two spins have 0.15 and 0.36 states per eV and atom, with root-mean-square velocities of 9.87 and 3.23 × 10⁵ m/s. With one relaxation time, the current's spin polarisation is 58%, in favour of the majority spin."]}, "run_times": {"this_property": ["r²SCAN single point with band energies, 6 runs (8 atoms, 800 k-points, spin-polarised): from 13 s (bands at 283 k-points) to 48 s (bands at 320 k-points) on 16 vCPUs, summing to 2.6 min.", "BoltzTraP2, band interpolation and Boltzmann transport, 3 runs (8 atoms, 14 bands): from 31 s (112 irreducible k-points) to 44 s (283 irreducible k-points) on 4 vCPUs (Intel Xeon), summing to 1.9 min.", "Together these used 49 vCPU-minutes."]}}